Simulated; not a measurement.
{"formula": "MoCoRu2", "space_group": "P4/mmm", "property": "plasma frequency and Fermi velocity", "method": {"name": "r²SCAN", "program": "The DFT code and BoltzTraP2 26.3.1", "known_error": "In our tests on 28 metals, its plasma frequencies missed the measured ones by 13% in the median and were mostly too high, most of all in the magnets Fe and FeSn, at 1.7 and 2.6 times the measured."}, "notes": ["BoltzTraP2 interpolated the bands from 2119 irreducible k-points. The sums over the Fermi surface are at 300 K, without spin–orbit coupling, averaged over magnetic domains. The plasma frequency is Drude's, unscreened. All electrons are taken to have one mean free path λ, which isn't calculated. Correlations that make electrons heavier are left out.", "These are the figures of the magnetic order that is given, and can change much with that order.", "The remaining notes are on the crystal's structure and ground state.", "r²SCAN puts the magnetic metals Cr, Fe and Co too low in energy beside many of their compounds, so one that has been made can seem unstable, most of all where that element is among its competing phases.", "r²SCAN can give a metal moments that are too large, or that the real one lacks, and can choose the wrong order."], "caution": "The crystal's structure or ground state is in some doubt; see the notes after the results.", "values": {"plasma_frequency_eV": 5.37, "rms_fermi_velocity_1e5_m_per_s": 4.5, "resistivity_times_mean_free_path_1e-16_ohm_m2": 8.26, "lowest_plasma_frequency_eV": 5.13, "highest_plasma_frequency_eV": 5.84, "resistivity_times_mean_free_path_along_best_axis_1e-16_ohm_m2": 7.09, "resistivity_times_mean_free_path_along_worst_axis_1e-16_ohm_m2": 9.0}, "structure": {"cell": {"a": 3.778, "c": 3.717}, "sites": [["Mo", "1a", 0, 0, 0], ["Co", "1c", 0.5, 0.5, 0], ["Ru", "2e", 0, 0.5, 0.5]], "relaxed_in": "r²SCAN", "starting_structure": "a calculated one from the Alexandria database"}, "ground_state": {"method": "r²SCAN", "program": "dft", "energy_above_hull_meV_per_atom": 109, "magnetic_order": "antiferromagnetic"}, "notes_on_the_results": {"notes": ["The plasma frequency is 5.13 eV in the ab plane and 5.84 along c, with a root mean square of 5.37. On their own k-mesh, these sums have 0.72 states per eV and atom at the Fermi level.", "The resistivity times λ is 9.00 × 10⁻¹⁶ Ω m² in the ab plane and 7.09 along c, with a harmonic mean of 8.26.", "The remaining notes are on the crystal's structure and ground state.", "In its magnetic order, a distortion strains the crystal by up to 0.7%, which is averaged out in the structure that is given."]}, "run_times": {"this_property": ["r²SCAN single point with band energies, 11 runs (8 atoms, 2,000 k-points, spin-polarised): from 22 s (bands at 132 k-points) to 1.9 min (bands at 320 k-points) on 16 vCPUs, summing to 7.4 min.", "BoltzTraP2, band interpolation and Boltzmann transport, 4 runs (8 atoms): from 9 s (26 bands, 132 irreducible k-points) to 51 s (28 bands, 2,119 irreducible k-points) on 4 vCPUs (AMD EPYC), summing to 89 s.", "Together these used 2.1 vCPU-hours."]}}